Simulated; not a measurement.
{"formula": "PdSnS", "space_group": "Pca2_1", "property": "effective masses", "method": {"name": "r²SCAN without spin–orbit coupling or phonons, as the bare bands' conductivity masses, averaged over each edge's carriers at 300 K", "program": "The DFT code and BoltzTraP2 26.3.1"}, "notes": ["A carrier's mass is the harmonic mean over directions.", "The distance to the next band is the least at one k-point, among the states within 0.1 eV of the edge.", "Spin–orbit coupling on its heavy atoms can change the masses markedly.", "Coordinates of k are in the reciprocal axes of the conventional cell."], "caution": "Some of these results are doubtful; see the notes after them.", "structure": {"cell": {"a": 6.181, "b": 6.186, "c": 6.15}, "sites": [["Pd", "4a", 0.0062, 0.2346, 0], ["Sn", "4a", 0.1128, 0.6354, 0.1096], ["S", "4a", 0.1228, 0.1299, 0.3764]], "relaxed_in": "r²SCAN", "starting_structure": "a calculated one from the Open Quantum Materials Database"}, "values": {"electron_mass_mₑ": 0.19, "electron_masses_by_direction_mₑ": {"along c": 0.16, "along a": 0.19, "along b": 0.26}, "electron_density_of_states_mass_mₑ": 0.46, "effective_density_of_conduction_states_at_300_K_per_cm3": 7.9e+18, "conduction_bottom_at": "near k = (0.38, 0.5, 0.36)", "distance_to_the_next_conduction_band_eV": 0.11, "hole_mass_mₑ": 0.53, "hole_masses_by_direction_mₑ": {"along b": 0.31, "along c": 0.75, "along a": 0.9}, "hole_density_of_states_mass_mₑ": 1.8, "effective_density_of_valence_states_at_300_K_per_cm3": 5.8e+19, "valence_top_at": "near k = (0.33, 0.33, 0)", "distance_to_the_next_valence_band_eV": 0.0}, "ground_state": {"method": "r²SCAN", "program": "dft", "energy_above_hull_meV_per_atom": 0, "magnetic_order": "none"}, "notes_on_the_results": {"notes": ["The gap of these bands, 0.18 eV, is well under HSE06's with spin–orbit coupling, 0.33, so a light band's mass is probably too light.", "The remaining notes are on the crystal's structure and ground state.", "In r²SCAN, a gap as narrow as this crystal's is often half the real one, or less."], "on_the_method": {"known_error": "These bands' gap is far from HSE06's, which our tests don't cover, and a light band's mass can then be off by a factor of two or more."}}, "run_times": {"this_property": ["r²SCAN single point with band energies, 2 runs (12 atoms, 96 k-points): 17 s (bands at 1 k-point) and 29 s (bands at 54 k-points) on 4 vCPUs (AMD EPYC).", "r²SCAN single point with band energies, 5 runs (12 atoms, 96 k-points): from 23 s (bands at 251 k-points) to 26 s (bands at 320 k-points) on 16 vCPUs, summing to 2.1 min.", "BoltzTraP2, band interpolation and Boltzmann transport (12 atoms, 5 bands, 772 irreducible k-points): 33 s on 4 vCPUs (AMD EPYC).", "Together these used 39 vCPU-minutes."]}}